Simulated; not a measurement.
{"formula": "Y3RuPt2", "space_group": "P4/mmm", "property": "electric field gradients and quadrupole couplings", "method": {"name": "r²SCAN", "program": "dft", "known_error": "These runs use's own PAW data, which differ from the ground state's."}, "notes": ["The gradients are for atoms at rest. Vzz is the tensor's principal value of largest size. A coupling is the size of eQVzz/h, for the isotope's tabulated quadrupole moment Q (Stone, IAEA, INDC(NDS)-0833, 2021). A site's number counts its element's sites in the structure's order.", "Spin–orbit coupling is left out, which can move the gradients at and beside Pt. In our tests it moved some heavy elements' by next to nothing, and Bi's in Bi₂Se₃ by over half.", "We haven't compared a gradient at Pt with measurement, so the known error doesn't cover it."], "caution": "Some of these results are doubtful; see the notes after them.", "structure": {"cell": {"a": 3.444, "c": 10.388}, "sites": [["Y", "1a", 0, 0, 0], ["Y", "2g", 0, 0, 0.3396], ["Ru", "1d", 0.5, 0.5, 0.5], ["Pt", "2h", 0.5, 0.5, 0.1677]], "relaxed_in": "r²SCAN", "starting_structure": "a calculated one from the Alexandria database"}, "values": {"sites": {"Y1": {"Vzz_1e21_V_per_m2": 0.33, "asymmetry": 0.0}, "Y2": {"Vzz_1e21_V_per_m2": 0.5, "asymmetry": 0.0}, "Ru": {"Vzz_1e21_V_per_m2": 4.13, "asymmetry": 0.0, "isotope": "101Ru", "quadrupole_coupling_size_MHz": 46.0, "highest_NQR_line_MHz": 13.8}, "Pt": {"Vzz_1e21_V_per_m2": -5.68, "asymmetry": 0.0, "Vzz_axis": "along c"}}}, "ground_state": {"method": "r²SCAN", "program": "dft", "energy_above_hull_meV_per_atom": 30, "magnetic_order": "none"}, "notes_on_the_results": {"notes": ["By Löwdin's projections in the DFT code, Pt's d orbitals hold 9.07 electrons, and dxy + dx²−y² − (dxz + dyz)/2 − dz² is +0.02, with z along the axis of Vzz. These counts move charge from anions to cations, so they compare only between sites with like neighbours, and to about 0.03 electron. A positive imbalance makes Vzz more positive, but uneven p orbitals, which aren't counted, often outweigh it.", "The gradient at Pt is what is left of large parts that cancel.", "At Y1, Y2 and Ru, a coarser mesh of k-points may change the gradient by up to a quarter, or by 0.04 × 10²¹ V/m² where it is small."]}, "run_times": {"this_property": ["r²SCAN single point with electric field gradients (6 atoms, 3,240 k-points): 85 s on 4 vCPUs (Intel Xeon).", "r²SCAN single point with electric field gradients on a coarser k-mesh as a check (6 atoms, 1,536 k-points): 50 s on 4 vCPUs (Intel Xeon).", "r²SCAN single point (6 atoms, 726 k-points): 21 s on 4 vCPUs (AMD EPYC).", "Together these used 10 vCPU-minutes."]}}